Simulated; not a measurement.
{"formula": "Al2S3", "space_group": "Cmc2_1", "property": "relaxed structure and formation energy", "method": {"name": "r²SCAN+rVV10", "program": "dft", "known_error": "On layered crystals in our tests, it missed measured formation enthalpies by 0.08 eV per atom and volumes by 1.9% on average. Its competing phases and elements may have used any of our builds. Put on one zero, their energies agreed within 0.13 meV per atom in nine of ten, but about one magnetic run in fifty ended in another state."}, "notes": ["The hull is built from a list of measured and predicted phases of these elements, in the same method. Most of those were relaxed by a learned potential and then loosely by DFT, which in a few left the potential's cell as it was.", "A label such as Al1 counts that element's sites, in the structure's order.", "The formation energy is relative to fcc Al and orthorhombic S₈.", "The gap in r²SCAN+rVV10 is typically 20 to 30% too narrow, by our tests."], "values": {"formation_energy_eV_per_atom": -1.245, "energy_above_hull_meV_per_atom": 15, "cohesive_energy_eV_per_atom": 4.59, "band_gap_eV": 3.09, "gap_is_direct": false, "least_direct_gap_eV": 3.4, "density_g_per_cm3": 2.55, "volume_Å3_per_atom": 19.57, "magnetic_order": "none", "dimensions_of_bonding": 2, "is_polar": true, "nearest_neighbours_Å": {"Al–S": 2.21}, "neighbours": {"Al1": "4 S (1 at 2.21, 2 at 2.24 and 1 at 2.29 Å) [AlS₄ tetrahedron, angles 99 to 122°]", "Al2": "6 S (2 at 2.36, 2 at 2.48 and 2 at 2.49 Å) [AlS₆ octahedron, angles 84 to 99°]", "S1": "3 Al (1 at 2.21 and 2 at 2.36 Å)", "S2": "4 Al (1 at 2.29, 1 at 2.48 and 2 at 2.49 Å)", "S3": "3 Al (2 at 2.24 and 1 at 2.48 Å)"}, "shortest_distances_of_other_pairs_Å": {"Al–Al": 3.26}, "lowest_mixture_of_other_formulas": [{"formula": "Al11S16", "space_group": "P-4m2", "share_of_atoms": 0.982, "formation_energy_eV_per_atom": -1.217, "structure_is_by_analogy": true}, {"formula": "S", "share_of_atoms": 0.018}], "energy_above_that_mixture_meV_per_atom": -50}, "measured": ["Measured on Al2S3 (wurtzite): band gap 4.1 eV (298 K).", "Measured on Al2S3 (α, P61): band gap 4.1 eV (300 K).", "Measured on Al2S3 (P61): band gap 4.1 eV.", "Measured on Al2S3 (P61): cohesive energy 4.59 eV per atom (heats of formation).", "Measured on Al2S3 (γ, ordered-vacancy wurtzite type, trigonal): density 2.36 g/cm³.", "Measured on Al2S3 (hexagonal, P63mc): density 2.37 g/cm³.", "Measured on Al2S3 (wurtzite, P63mc): density 2.55 g/cm³.", "Measured on Al2S3 (P61): formation enthalpy -724 kJ/mol (single crystal, 298 K)."], "structure": {"cell": {"a": 3.592, "b": 18.601, "c": 5.858}, "sites": [["Al", "4a", 0, 0.1184, 0], ["Al", "4a", 0, 0.33, 0.0665], ["S", "4a", 0, 0.1134, 0.3766], ["S", "4a", 0, 0.2251, 0.8042], ["S", "4a", 0, 0.4322, 0.3374]], "relaxed_in": "r²SCAN+rVV10", "before_relaxation": {"source": "a calculated one from the Alexandria database", "space_group": "Cmc2_1", "cell": {"a": 3.61, "b": 20.154, "c": 5.902}, "sites": [["Al", "4a", 0, 0.1286, 0], ["Al", "4a", 0, 0.325, 0.067], ["S", "4a", 0, 0.1223, 0.3769], ["S", "4a", 0, 0.2271, 0.8018], ["S", "4a", 0, 0.4194, 0.3391]]}}, "notes_on_the_results": {"notes": ["DFT reaches this structure both by itself and after a learned potential has taken the relaxation's first steps. No distortion of lower symmetry was looked for, except any that an order of spins or orbitals brings, so the crystal may be unstable against one.", "Through its 4 S, Al1 shares edges with 2 Al, and corners with 5 Al (Al–S–Al 107 to 117°). Through its 6 S, Al2 shares edges with 4 Al, and corners with 7 Al (Al–S–Al 112 to 132°).", "The strongest bonds, judged by their lengths, form layers, and the shortest contact between those is S–S at 3.83 Å.", "The crystal lies 15 meV per atom above another structure of this formula, one from the Materials Project in space group I4_1/amd. That structure has a formation energy of −1.260 eV per atom and 18.4 Å³ per atom, and is listed with 40 atoms in its primitive cell. On its own mesh of k-points, that structure's gap is 2.0 eV in r²SCAN+rVV10. The Materials Project or the COD lists a sample in that space group.", "No moments survive from a start with parallel spins.", "The band gap is indirect, from Γ to a point near k = (0.33, 1, 0). The least direct gap lies at a point near k = (0.31, 1, 0). Here k is in the reciprocal axes of the conventional cell."]}, "run_times": {"relaxation_and_ground_state": ["The learned potential PET-MAD, first guess at the structure, which DFT may not use (10 atoms): 11 s on 4 vCPUs (AMD EPYC).", "r²SCAN+rVV10 single point, 2 runs (10 atoms, 60 k-points, spin-polarised): 12 to 13 s each on 4 vCPUs (AMD EPYC).", "r²SCAN+rVV10 relaxation, 3 runs (10 atoms): from 9 s (36 k-points, 4 steps) to 17 s (60 k-points, 8 steps) on 4 vCPUs (AMD EPYC), summing to 37 s.", "r²SCAN+rVV10 relaxation (10 atoms, 240 k-points, 2 steps): 8 s on 16 vCPUs (AMD EPYC).", "r²SCAN+rVV10 single point with band energies, 4 runs (10 atoms, 60 k-points): from 8 s (bands at 10 k-points) to 16 s (bands at 63 k-points) on 4 vCPUs (AMD EPYC), summing to 44 s.", "Together these used 9.9 vCPU-minutes."]}}